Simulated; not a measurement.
{"formula": "Al2O3", "space_group": "R-3c", "property": "point defect", "of": {"defect": "interstitial H"}, "method": {"name": "r²SCAN supercell at one k-point, searched from several starting structures in PBEsol, corrected for its size, and set against HSE06's band edges, with the energies of the states that are stable or nearly so from a larger supercell of 190 atoms", "program": "VASP 6.6.1, with our DFT code for the band edges and the permittivity, and pydefect 0.10.1 for the correction", "known_error": "Hydrogen's levels were 0.07 eV from measured ones on average in eight semiconductors, though in wide gaps it came out deep where a shallow state is also seen; formation energies were 0.5 eV off for Schottky and Frenkel pairs, nearly all in halides, and a like calculation of neutral oxygen vacancies was 0.8 eV off; those tests had no larger supercell."}, "notes": ["Charges from +1 to −1 were calculated, in a supercell of 80 atoms whose images lie 9.5 Å apart. There, at one mean-value k-point, away from Γ, VASP relaxed eleven defect structures with PBEsol, and then, with r²SCAN, the best at each charge that the defect held. A relaxation stops, often at its first step in the second functional, once it is predicted to gain under 4 meV more in the first or 8 meV in the second, and that gain is counted. One that runs out of steps may have up to 50 meV left. The size correction (after Kumagai and Oba) uses a static permittivity of 9.3 to 11.3 by axis.", "The remaining notes are on the crystal's structure and ground state.", "The gap in r²SCAN is typically 20 to 30% too narrow, by our tests."], "caution": "Some of these results are doubtful; see the notes after them.", "structure": {"cell": {"a": 4.759, "c": 12.995}, "sites": [["Al", "12c", 0, 0, 0.1481], ["O", "18e", 0.3064, 0, 0.25]], "relaxed_in": "r²SCAN", "starting_structure": "a measured one from the Crystallography Open Database"}, "values": {"host_band_gap_eV": 8.09, "stable_charges": [1, -1], "transition_levels": [{"charges": "+1/-1", "above_valence_band_eV": 5.51, "below_conduction_band_eV": 2.59}], "formation_energy_with_fermi_level_at_valence_band_top_eV": {"+1": -1.54, "0": 4.38, "-1": 9.48}, "formation_energy_with_fermi_level_in_mid_gap_eV": 2.51, "growth_for_these_energies": {"favours_the_defect": "most", "chemical_potentials_from_elements_at_0_K_eV": {"H": -0.71}, "in_equilibrium_with": ["H₂ gas at 1000 K and 1 bar"]}, "capture_of_a_carrier": {"charge_before": -1, "captures": "hole", "zero_phonon_line_eV": 5.09, "relaxation_energy_eV": 2.26, "mean_phonon_energy_meV": 67, "huang_rhys_factor": 33.5, "classical_barrier_to_nonradiative_capture_eV": 0.89, "emission_peak_if_radiative_eV": 2.84, "emission_width_at_300_K_eV": 0.99}}, "ground_state": {"method": "r²SCAN", "program": "our DFT code", "energy_above_hull_meV_per_atom": 0, "magnetic_order": "none"}, "notes_on_the_results": {"notes": ["Aligned by the mean electrostatic potential, HSE06's valence-band top lies 0.89 eV below r²SCAN's, and its conduction-band bottom 0.05 eV above r²SCAN's, whose gap is 7.16 eV with the supercell's settings. Unless it is said below, a deep level stays put while those edges move, so its depth changes by that edge's shift.", "With r²SCAN, VASP also relaxed the states that are stable or nearly so in a larger supercell, of 190 atoms whose images lie 12.7 Å apart, and corrected them likewise. That changed their energies by 0.00 eV at +1, 0.00 eV at 0 and −0.01 eV at −1. The results include those changes, while the structures, the relaxation that follows a capture and any other state's energy are the first cell's. Counting from the valence-band top, the first cell alone gave (+1/−1) at 5.52 eV.", "The level (+1/−1) takes more than one electron at once (negative U), and there the charge 0 lies 0.41 eV higher.", "At a charge of +1, it has 1 O at 1.03 Å. At a charge of −1, it has 2 Al at 1.67 Å.", "At a charge of −1 the defect can capture a hole from the valence-band top, which frees 5.09 eV. The atoms then move, by 2.3 amu^½ Å in mass-weighted distance, and give 2.26 eV to phonons, so the emission peaks at 2.84 eV. Of that relaxation, 0.51 eV is the correction for the cell's size, mostly for the ions' polarisation beyond it. The motion and its forces are only those within the cell. By the forces that set off that motion, the phonons' mean energy is 67 meV, and so the Huang–Rhys factor is 33. That makes the band 0.92 eV wide at half its height in the cold, and 0.99 eV at 300 K. The two states' parabolas cross 0.89 eV up, which is the classical barrier to capture without light. Any error in HSE06's gap passes into these energies. This capture is at the level (0/−1), 5.09 eV above the valence-band top and 3.00 eV below the conduction-band bottom. That isn't among the levels above, since the state at a charge of 0 misses being stable by 0.41 eV where it comes nearest. In that state, with one unpaired electron and 53% of the atoms' spin on one H, it has 2 Al at 1.92 Å and 6 O at 2.03 Å. Stiff modes rule the phonons' mean energy, so the Huang–Rhys factor is a lower bound. The hole is taken from its band's edge, though by this method it first traps itself in this crystal, by 0.81 eV, which would lower the zero-phonon line by as much. In our tests in GaN, this method's emission peaks were 0.15 to 0.9 eV too low.", "H₂ is taken as no richer than at 1000 K and 1 bar, and all else is at 0 K. Steam and hydrogen's other gaseous compounds are counted only as solids at 0 K, so in a crystal that hydrogen reduces easily the true formation energy is higher. With the Fermi level less than 1.54 eV above the valence-band top its energy is below zero, so it would form until it had pushed the Fermi level back.", "Only the nearest neighbours are listed, so longer bonds may be left out. HSE06 often makes so wide a gap too narrow, by a few tenths of an eV or, in the widest, by over 2 eV, so levels may lie further from one edge or both than is given, and one just inside the true gap may be missed. The edges' error also passes into the formation energies of charged states, and of those with a shallow or localised carrier."]}, "run_times": {"this_property": ["Our DFT code, r²SCAN single point (10 atoms, 100 k-points): 6 s on 4 vCPUs (Intel Xeon).", "Our DFT code, HSE06 single point with band energies (10 atoms, 4×4×4 k-mesh, bands at 1 k-point): 9 s on 16 vCPUs (AMD EPYC).", "Our DFT code, r²SCAN single point with band energies (10 atoms, 6×6×6 k-mesh, bands at 4 k-points): 5 s on 4 vCPUs (Intel Xeon).", "Our DFT code, r²SCAN DFPT Γ-point phonons, permittivity and Born charges with their ground state (10 atoms, 100 k-points, 100-point k-mesh for the density and further k-points of its own for the field's response): 9 s on 16 vCPUs (AMD EPYC).", "pydefect, finite-size charge corrections, 14 runs: 2 to 3 s each on 4 vCPUs (AMD EPYC), summing to 31 s.", "Its runs, timed or not, include those on the perfect crystal, and any on an element, but not those behind its hull of competing phases."]}}